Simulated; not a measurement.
{"formula": "Ti3Pd2In3", "space_group": "P-62m", "property": "magnetic moments under pressure", "method": {"name": "r²SCAN, from cells of slightly less and more volume with the shape and atoms relaxed, at 0 K", "program": "dft", "known_error": "In our tests of r²SCAN on three strongly magnetic metals, the net moment's fall with pressure was within 12% of the measured one in two of them, but three times too small in YFe₂, and in 29 crystals whose d ln m/d ln V was 1 or more, another meta-GGA found no magnetic order in half, and typically differed by a factor of two in the rest."}, "notes": ["The remaining notes are on the crystal's structure and ground state.", "r²SCAN can give a metal moments that are too large, or that the real one lacks, and can choose the wrong order."], "caution": "The crystal's structure or ground state is in some doubt; see the notes after the results.", "values": {"log_moment_slope_with_log_volume": 1.81, "hydrostatic_bulk_modulus_GPa": 119}, "structure": {"cell": {"a": 7.403, "c": 3.055}, "sites": [["Ti", "3f", 0.4061, 0, 0], ["Pd", "2d", "1/3", "2/3", 0.5], ["In", "3g", 0.7603, 0, 0.5]], "relaxed_in": "r²SCAN", "starting_structure": "a calculated one, made by putting other elements into a structure from the Materials Project or the Crystallography Open Database and relaxing it with the learned potential PET-OMat"}, "ground_state": {"method": "r²SCAN", "program": "dft", "energy_above_hull_meV_per_atom": 0, "magnetic_order": "ferrimagnetic", "kind_of_order_is_decided_in_this_method": false}, "notes_on_the_results": {"notes": ["With 2% less and more volume (steps of 0.02 in ln V), and the shape and atoms relaxed, in the same magnetic order, the pressure changes by +2.49 and −2.26 GPa, which is a bulk modulus of 119 GPa. Each 1% of volume changes a by 0.31% and c by 0.37%.", "The integral of the spin density's size, which is 0.33 μB per atom, changes by −3.45% when squeezed and by +3.80% when stretched, so d ln m/d ln V is 1.81. The net moment changes by −0.015 and +0.017 μB per formula unit.", "The remaining notes are on the crystal's structure and ground state.", "The magnetic order is undecided, since most of the net moment is that of Ti spins, alone or in chains or layers, on which the other spins' couplings largely cancel, and no order was obtained that differs only in that these alternate."]}, "run_times": {"this_property": ["r²SCAN relaxation in a fixed cell, 6 runs (8 atoms, 660 k-points, spin-polarised): from 19 s (2 steps) to 49 s (3 steps) on 16 vCPUs (AMD EPYC), summing to 3.8 min."]}}